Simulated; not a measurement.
{"formula": "La(HCO2)3", "space_group": "R3m", "property": "Pockels effect", "method": {"name": "r²SCAN perturbation theory for χ⁽²⁾, the Raman tensors, the Born charges and the vibrations at Γ, in a clamped cell at 0 K and at low optical frequency", "program": "The DFT code, with our own scripts for combining those by Veithen, Gonze and Ghosez's formula", "known_error": "In our tests on ten bulk crystals with gaps over 1.5 eV in r²SCAN, a main entry was typically 16% from the measured one and 0.6 to 1.3 times it, but three or four times off against films of AlN and GaN, and other entries were rougher."}, "notes": ["r is in Voigt's notation, with x along a and z along c. Symmetry gives the entries that aren't listed, and all change sign in the inverted crystal.", "Each largest value is over all polarisations of the light and directions of the field. The field's sense, which isn't given, is the one that makes r positive, and its parts' signs follow that.", "A field E changes the refractive index n by −n³rE/2.", "The remaining notes are on the crystal's structure and ground state.", "The gap in r²SCAN is typically 20 to 30% too narrow, by our tests."], "values": {"largest_r_pm_per_V": 3.94, "largest_n3r_pm_per_V": 19.6, "largest_n3r_over_the_permittivity_along_the_field_pm_per_V": 2.43, "of_the_largest_r": {"light_polarised": "at θ = 65° from z and φ = −30° from x", "field": "at θ = 87° from z and φ = −30° from x", "electrons_part_pm_per_V": 0.79, "ions_part_pm_per_V": 3.16, "clamped_permittivity_along_the_field": 8.1, "vibrations_that_give_most": [{"frequency_cm-1": 216, "part_pm_per_V": 2.39, "kinetic_energy": "53% on O, 24% on La and 14% on C"}, {"frequency_cm-1": 152, "part_pm_per_V": 0.75, "kinetic_energy": "44% on O, 33% on C and 19% on H"}]}, "r_pm_per_V": {"r22": -3.05, "r51": -1.87, "r33": 1.39, "r13": -0.56}, "electrons_parts_pm_per_V": {"r22": -1.01, "r51": 0.05, "r33": 0.37, "r13": 0.05}, "ions_parts_pm_per_V": {"r22": -2.04, "r51": -1.92, "r33": 1.02, "r13": -0.62}, "refractive_indices_for_light_polarised": {"across c": 1.711, "along c": 1.693}}, "structure": {"cell": {"a": 10.729, "c": 4.171}, "sites": [["La", "3a", 0, 0, 0], ["H", "9b", 0.1616, 0.8384, 0.4569], ["C", "9b", 0.1805, 0.8195, 0.2071], ["O", "9b", 0.135, 0.865, 0.9861], ["O", "9b", 0.248, 0.752, 0.1638]], "relaxed_in": "r²SCAN", "starting_structure": "a calculated one from the Materials Project"}, "ground_state": {"method": "r²SCAN", "program": "dft", "energy_above_hull_meV_per_atom": 123, "magnetic_order": "none"}, "notes_on_the_results": {"notes": ["The electrons' response keeps r²SCAN's own gap, which is about 4.8 eV on its k-mesh, though a mesh can miss the band edges. The cell is clamped, as above its acoustic resonances, so the part that a piezoelectric strain adds is left out.", "The product n³r is largest for about the same light and field as r.", "The ratio of n³r to the clamped permittivity along the field is largest for about the same light and field as r."]}, "run_times": {"this_property": ["r²SCAN DFPT Raman tensors and χ⁽²⁾ with their ground state (13 atoms, 4×4×4 k-mesh, 5×5×5 k-mesh for the density and further k-points of its own for the field's response): 29 s on 16 vCPUs (Intel Xeon).", "r²SCAN DFPT Γ-point phonons, permittivity and Born charges with their ground state (13 atoms, 112 k-points, further k-points of its own for the field's response): 29 s on 16 vCPUs (Intel Xeon).", "Together these used 15 vCPU-minutes."]}}